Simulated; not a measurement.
{"formula": "MgV3O8", "space_group": "C2/c", "property": "magnetic ground state among collinear orders", "method": {"name": "r²SCAN+U (U = 1 eV on V)", "program": "dft", "known_error": "On oxides and halides with a U in our tests, it told rightly whether a magnet has a net moment or is an antiferromagnet in 158 of 184, missed measured ordered moments by 0.3 μB on average, and gave an order to 10 of 11 that really have none. Its competing phases and elements may have used one too. Put on one zero, their energies agreed within 0.13 meV per atom in nine of ten, but about one magnetic run in fifty ended in another state."}, "notes": ["The moments are spins alone, and a site's is that within a sphere whose radius is about 0.4 of its atom's shortest bond.", "A label such as V1 counts that element's sites, in the structure's order.", "A U can give moments to a compound with one d electron that really has none, as it does the metal SrVO₃, and VO₂, whose ions really pair."], "caution": "Some of these results are doubtful; see the notes after them.", "values": {"magnetic_order": "antiferromagnetic", "kind_of_order_is_decided_in_this_method": false, "net_moment_μB_per_formula_unit": 0.0, "site_moments_μB": {"V1": [0.03, -0.03], "V3": [0.7, -0.7], "O8": [0.11, -0.11]}, "list_of_orders": [{"order": "the ground state's order (spins opposed in all of the V3–V3 pairs at 4.69 Å, none at 5.05 Å and none at 5.47 Å)", "energy_meV_per_magnetic_atom": -0.1}, {"order": "parallel spins", "energy_meV_per_magnetic_atom": 0}, {"order": "spins opposed in half of the V3–V3 pairs at 4.69 Å, half at 5.05 Å and half at 5.47 Å", "energy_meV_per_magnetic_atom": 0.0}, {"order": "spins opposed in all of the V3–V3 pairs at 4.69 Å, all at 5.05 Å and all at 5.47 Å", "energy_meV_per_magnetic_atom": 0.0}]}, "structure": {"cell": {"a": 10.349, "b": 8.544, "c": 13.737, "beta": 101.5}, "sites": [["Mg", "8f", 0.216, 0.0647, 0.3516], ["V", "8f", 0.0161, 0.2569, 0.8882], ["V", "8f", 0.079, 0.2504, 0.1452], ["V", "8f", 0.2206, 0.4287, 0.3681], ["O", "8f", 0.0737, 0.2668, 0.0202], ["O", "8f", 0.079, 0.417, 0.8451], ["O", "8f", 0.0795, 0.0977, 0.8521], ["O", "8f", 0.0874, 0.2526, 0.344], ["O", "8f", 0.1559, 0.2504, 0.6422], ["O", "8f", 0.1627, 0.0813, 0.1846], ["O", "8f", 0.1646, 0.4055, 0.1973], ["O", "8f", 0.2478, 0.0571, 0.5117]], "relaxed_in": "r²SCAN+U (U = 1 eV on V)", "starting_structure": "a calculated one from the Alexandria database"}, "ground_state": {"method": "r²SCAN+U", "program": "dft", "energy_above_hull_meV_per_atom": 3}, "notes_on_the_results": {"notes": ["By their coarse meshes of k-points, the list's energies can be several meV off.", "The lowest orders that were compared lie within 1 meV per magnetic atom of each other, so in this method the crystal would order only below about 10 K, if at all, unless other pairs of spins couple more strongly.", "The magnetic order is undecided, since the lowest states are too close to rank with confidence. One of them has a net moment of 1.0 μB per formula unit, and the values are for another. Spins are opposed in all of the V3–V3 pairs at 4.69 Å and in none at 5.05 Å. The spins form alternating (010) layers, 1.2 to 3.1 Å apart.", "This is the lowest state found from 11 collinear starts. The list's distances and energies, per magnetic atom, are from rougher runs with fewer k-points, on the structure relaxed from parallel spins. With the full k-points, and relaxed only where that promised a gain, this state lies 0.1 meV per magnetic atom below parallel spins. Relaxing this order promised next to no gain, so its structure is the one to which the parallel start relaxed. The gap depends on the order: in r²SCAN+U and on the same k-points, another state, with a net moment of 1.0 μB per formula unit, has a gap that is 0.06 eV narrower. In the rougher runs, an opposed order at +0.5 meV per magnetic atom has a gap in r²SCAN+U that is 0.17 eV wider than parallel spins'. The list leaves out further states, from +0.2 up. The atoms that count as magnetic here are 1/3 of the V.", "The electrons with a U may settle in several states, and this is the lowest that a search found in this cell."]}}